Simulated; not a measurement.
{"formula": "Ca2AgWO6", "space_group": "P1", "property": "band gap", "method": {"name": "HSE06, without phonons or spin–orbit coupling, but for the values that name the coupling", "program": "dft", "known_error": "We have no test on such magnets, and in our tests on 44 magnetic insulators of 3d metals HSE06 missed the measured gap by 0.7 eV on average."}, "notes": ["Whether the gap is direct is judged in the zone of the magnetic cell, which is twice as large as the crystal's primitive cell and folds its bands.", "That is with the moments along c, and is only an estimate, since a magnet's band edges may be other states in the two methods.", "The remaining notes are on the crystal's structure and ground state.", "r²SCAN can choose the wrong magnetic order, or give one to a crystal that really has none."], "caution": "The crystal's structure or ground state is in some doubt; see the notes after the results.", "structure": {"cell": {"a": 5.46, "b": 5.65, "c": 5.755, "alpha": 118, "beta": 118.6, "gamma": 90.07}, "sites": [["Ag", "1a", 0, 0, 0], ["Ca", "1a", 0.2634, 0.822, 0.5456], ["Ca", "1a", 0.7697, 0.3271, 0.5391], ["W", "1a", 0.4893, 0.479, 0.9805], ["O", "1a", 0.1302, 0.196, 0.8239], ["O", "1a", 0.236, 0.6857, 0.8613], ["O", "1a", 0.3808, 0.2267, 0.556], ["O", "1a", 0.5707, 0.6442, 0.3855], ["O", "1a", 0.695, 0.2116, 0.0655], ["O", "1a", 0.8194, 0.6913, 0.0699]], "relaxed_in": "r²SCAN", "starting_structure": "a calculated one from the Materials Project"}, "values": {"band_gap_eV": 1.85, "gap_type": "indirect", "least_direct_gap_eV": 1.91, "band_gap_with_spin_orbit_eV": 1.83, "sizes_of_the_largest_moments_within_atomic_spheres_μB": {"Ag": 0.47, "O": 0.18}}, "ground_state": {"method": "r²SCAN", "program": "dft", "energy_above_hull_meV_per_atom": 101, "band_gap_eV": 0.66, "band_gap_with_spin_orbit_eV": 0.65, "magnetic_order": "antiferromagnetic"}, "notes_on_the_results": {"notes": ["The gap with spin–orbit coupling is HSE06's, less the 0.02 eV that the coupling takes from the gap in r²SCAN on this structure.", "The remaining notes are on the crystal's structure and ground state.", "Another structure of this formula, one from the Materials Project in space group P2_1/c, lies 24 meV per atom below the crystal."]}, "run_times": {"this_property": ["HSE06 single point with band energies (20 atoms, 32 k-points, bands at 7 k-points, spin-polarised): 81 s on 16 vCPUs (AMD EPYC)."]}}